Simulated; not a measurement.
{"formula": "C18H26N2O14S2", "space_group": "P-1", "property": "refractive index and optical absorption", "method": {"name": "r²SCAN+rVV10 by independent particles, moved to HSE06's gap, without excitons, local fields, phonons or spin–orbit coupling", "program": "dft", "known_error": "In our tests on three crystals of molecules or rare-gas atoms the refractive index was 6 to 9% too high, partly because their relaxed cells are denser than the measured ones."}, "notes": ["Local fields, which are strong in a molecule or a molecular ion, would lower the index most along its bonds, and can halve the birefringence, though they hardly changed a carbonate's.", "The onsets rest on HSE06's gap, which is too narrow in such crystals, and leave out excitons, which lower a real edge and so take back much of that error, or reverse it. In our two tests, that gap lay 0.3 and 0.4 eV above the measured edge of absorption.", "Coordinates of k are in the reciprocal axes of the conventional cell.", "The remaining notes are on the crystal's structure and ground state.", "In a crystal of molecules, the gap in r²SCAN+rVV10 was typically 35 to 45% narrower than by G₀W₀ in our tests."], "structure": {"cell": {"a": 6.746, "b": 6.999, "c": 12.548, "alpha": 97.59, "beta": 93.62, "gamma": 109.96}, "sites": [["C", "2i", 0.0606, 0.3573, 0.0562], ["C", "2i", 0.0746, 0.7552, 0.4948], ["C", "2i", 0.0805, 0.1352, 0.3142], ["C", "2i", 0.0868, 0.7149, 0.0482], ["C", "2i", 0.138, 0.9152, 0.6818], ["C", "2i", 0.1462, 0.2996, 0.501], ["C", "2i", 0.1563, 0.7028, 0.3936], ["C", "2i", 0.2141, 0.8603, 0.5873], ["C", "2i", 0.2217, 0.2434, 0.4047], ["H", "2i", 0.0258, 0.6448, 0.8731], ["H", "2i", 0, 0.7173, 0.1184], ["H", "2i", 0.1398, 0.0907, 0.2402], ["H", "2i", 0.1569, 0.2612, 0.0609], ["H", "2i", 0.2005, 0.8687, 0.048], ["H", "2i", 0.1997, 0.4218, 0.6468], ["H", "2i", 0.3036, 0.5801, 0.996], ["H", "2i", 0.307, 0.6236, 0.1305], ["H", "2i", 0.3826, 0.8992, 0.5837], ["H", "2i", 0.3916, 0.2893, 0.4029], ["H", "2i", 0.4198, 0.727, 0.334], ["H", "2i", 0.4146, 0.4848, 0.8407], ["H", "2i", 0.4493, 0.7227, 0.8563], ["O", "2i", 0.0413, 0.6195, 0.3074], ["O", "2i", 0.2117, 0.0531, 0.8889], ["O", "2i", 0.2849, 0.4069, 0.5868], ["O", "2i", 0.3639, 0.754, 0.4037], ["O", "2i", 0.4452, 0.6082, 0.8945], ["O", "2i", 0.4389, 0.2586, 0.7715], ["O", "2i", 0.4778, 0.9403, 0.8004], ["N", "2i", 0.2063, 0.5733, 0.0594], ["S", "2i", 0.3256, 0.047, 0.7953]], "relaxed_in": "r²SCAN+rVV10", "starting_structure": "a measured one from the Crystallography Open Database"}, "values": {"refractive_index_at_long_wavelengths": 1.71, "electronic_permittivity": 2.91, "refractive_index_at_589_nm": 1.74, "refractive_index_at_589_nm_by_polarisation": {"at 18° from b": 1.55, "at 17° from a": 1.8, "at 31° from c": 1.87}, "birefringence_at_long_wavelengths": 0.278, "birefringence_at_589_nm": 0.317, "abbe_number": 25, "onset_of_direct_absorption_at_1_per_μm_eV": 4.18, "onset_above_band_gap_eV": 0.07, "onset_of_direct_absorption_at_10_per_μm_eV": 4.35, "direct_absorption_at_589_nm_per_μm": 0, "efficiency_of_an_ideal_solar_cell_0.5_μm_thick_by_direct_absorption_percent": 0.0}, "ground_state": {"method": "r²SCAN+rVV10", "program": "dft", "energy_above_hull_meV_per_atom": 155, "magnetic_order": "none"}, "notes_on_the_results": {"notes": ["Every transition is moved up by 0.82 eV, which makes the least direct gap 4.18 eV, as in HSE06. The band gap in HSE06 is 4.12 eV, and without phonons nothing is absorbed between the two.", "The transition across r²SCAN+rVV10's least direct gap, at a point near k = (0.22, 0.25, −0.5), is weak: its Kane energy 2|p|²/m is 0.06 eV, as a mean over polarisations. The first transition at that point whose mean Kane energy is 1 eV or more lies 1.09 eV higher.", "Some polarisation reaches 1 per μm at 4.18 eV, and each has done so by 5.02 eV. But they don't all reach it at once until 5.26 eV.", "Up to 11 eV, the mean ε₂, smoothed by 0.1 eV, has peaks of 2.3 at 4.5 eV, 4.8 at 5.4 eV, 1.5 at 6.7 eV and 1.4 at 9.1 eV.", "The remaining notes are on the crystal's structure and ground state.", "Its volume ends 5% smaller than in the measured structure from which it began. The calculation leaves out thermal and zero-point expansion."]}, "run_times": {"this_property": ["HSE06 single point with band energies (62 atoms, 12 k-points, bands at 7 k-points): 49 s on 16 vCPUs (Intel Xeon).", "r²SCAN+rVV10 single point with independent-particle optics (62 atoms, 32 k-points, 242 bands, k·p interpolation between the k-points): 62 s on 16 vCPUs (Intel Xeon).", "r²SCAN+rVV10 single point with independent-particle optics (62 atoms, 32 k-points, 1 k-point for the optics, 84 empty bands): 22 s on 16 vCPUs (AMD EPYC).", "Together these used 35 vCPU-minutes."]}}